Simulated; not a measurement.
{"formula": "Sr2LaNpO6", "space_group": "P2_1/c", "property": "relaxed structure and formation energy", "method": {"name": "r²SCAN+U (U = 1 eV on Np)", "program": "dft", "known_error": "On 18 oxides and halides of Np and Pu in our tests, each left out of the fit of its elements' energies, it missed measured formation enthalpies by 0.04 eV per atom on average, but, partly against estimated enthalpies, it put some halides 0.05 to 0.27 too low."}, "notes": ["A learned potential took the relaxation's first steps, and DFT finished it. No distortion of lower symmetry was looked for, except any that an order of spins or orbitals brings, so the crystal may be unstable against one.", "The values with spin–orbit coupling rest on a further run, with no atom moved and the spins started along c. All the others leave it out.", "The hull is built from a list of measured and predicted phases of these elements, in the same method. Most of those were relaxed by a learned potential and then loosely by DFT, which in a few left the potential's cell as it was.", "The energies of the metals with a U, and of O₂, F₂ and Cl₂, each have a shift that is fitted to measured formation enthalpies.", "A label such as O1 counts that element's sites, in the structure's order.", "The formation energy is relative to fcc Sr (ferromagnetic in r²SCAN, unlike the real metal; the moments lower that metal by about 8 meV per Sr atom), double hcp La, Np's fitted energy and O₂'s fitted energy.", "Our list of phases has no other structure of this formula, so none was compared.", "The moments on neptunium are the spins alone, without the orbital moment, which opposes the spin and is usually as large or larger. The real moments on neptunium, and their order, may be quite different, or they may vanish.", "Neptunium has no stable isotope, so this crystal is radioactive.", "Its gap is called direct or indirect in the zone of the magnetic cell, which is twice as large as the crystal's primitive cell and folds its bands.", "The formation energy isn't corrected for spin–orbit coupling.", "In our tests on NpO₂ and PuO₂, the gap in r²SCAN+U was 0.9 to 1.4 eV too narrow (against the measured gaps in McCleskey et al., J. Appl. Phys. 113, 013515, 2013).", "With spin–orbit coupling a gap in r²SCAN+U is usually too narrow, so it needn't be nearer the real one than the gap without.", "r²SCAN+U can choose the wrong magnetic order, or give one to a crystal that really has none."], "caution": "Some of these results are doubtful; see the notes after them.", "values": {"formation_energy_eV_per_atom": -3.41, "energy_above_hull_meV_per_atom": 28, "band_gap_eV": 1.85, "gap_is_direct": true, "least_direct_gap_eV": 1.85, "density_g_per_cm3": 6.61, "volume_Å3_per_atom": 16.25, "magnetic_order": "antiferromagnetic", "kind_of_order_is_decided_in_this_method": false, "net_moment_μB_per_formula_unit": 0.0, "band_gap_with_spin_orbit_eV": 1.6, "dimensions_of_bonding": 3, "is_polar": false, "nearest_neighbours_Å": {"Np–O": 2.12, "La–O": 2.4, "Sr–O": 2.48}, "neighbours": {"Sr": "8 O at 2.48 to 3.19 Å [1 more O at 3.70 Å]", "La": "6 O (2 at 2.40, 2 at 2.41 and 2 at 2.42 Å) [LaO₆ octahedron, angles 85 to 95°]", "Np": "6 O (2 at 2.12, 2 at 2.17 and 2 at 2.18 Å) [NpO₆ octahedron]", "O1": "1 Np at 2.18 Å, 1 La at 2.42 Å and 2 Sr at 2.48 and 2.59 Å", "O2": "1 Np at 2.12 Å, 1 La at 2.40 Å and 3 Sr (1 at 2.51, 1 at 2.95 and 1 at 3.03 Å)", "O3": "1 Np at 2.17 Å, 1 La at 2.41 Å and 3 Sr (1 at 2.52, 1 at 2.81 and 1 at 3.19 Å)"}, "shortest_distances_of_other_pairs_Å": {"Sr–La": 3.53, "Sr–Np": 3.56}, "lowest_mixture_of_other_formulas": [{"formula": "Sr2NpO4", "space_group": "Pbam", "share_of_atoms": 0.35, "formation_energy_eV_per_atom": -3.36, "structure_is_from": "OQMD"}, {"formula": "Sr3NpO6", "space_group": "R-3", "share_of_atoms": 0.333, "formation_energy_eV_per_atom": -3.249, "structure_is_from": "Alexandria"}, {"formula": "La6NpO12", "space_group": "R-3", "share_of_atoms": 0.317, "formation_energy_eV_per_atom": -3.723, "structure_is_by_analogy": true}], "energy_above_that_mixture_meV_per_atom": 28}, "structure": {"cell": {"a": 6.041, "b": 6.223, "c": 10.527, "beta": 124.78}, "sites": [["Sr", "4e", 0.2586, 0.0486, 0.7466], ["La", "2a", 0, 0, 0], ["Np", "2d", 0.5, 0, 0.5], ["O", "4e", 0.15, 0.0548, 0.2653], ["O", "4e", 0.2632, 0.6811, 0.0518], ["O", "4e", 0.3846, 0.2151, 0.0684]], "relaxed_in": "r²SCAN+U (U = 1 eV on Np)", "before_relaxation": {"source": "a calculated one from the Alexandria database", "space_group": "P2_1/c", "cell": {"a": 6.06, "b": 6.253, "c": 10.595, "beta": 124.73}, "sites": [["Sr", "4e", 0.2606, 0.0476, 0.7473], ["La", "2a", 0, 0, 0], ["Np", "2d", 0.5, 0, 0.5], ["O", "4e", 0.1535, 0.0516, 0.2657], ["O", "4e", 0.269, 0.6855, 0.0537], ["O", "4e", 0.3817, 0.216, 0.0673]]}}, "notes_on_the_results": {"notes": ["The lowest orders that were compared lie within 1 meV per magnetic atom of each other, so in this method the crystal would order only below about 10 K, if at all, unless other pairs of spins couple more strongly.", "Through its 8 O, Sr shares faces with 1 La and 1 Np, edges with 4 Sr, 2 La and 2 Np, and corners with 6 Sr, 1 La and 1 Np. Through its 6 O, La shares faces with 2 Sr, edges with 4 Sr, and corners with 2 Sr and 6 Np. Through its 6 O, Np shares faces with 2 Sr, edges with 4 Sr, and corners with 2 Sr and 6 La.", "The magnetic order is undecided, since the lowest states are too close to rank with confidence.", "The gap depends on the order: in r²SCAN+U and on the same k-points, another state, with a net moment of 2.0 μB per formula unit, has a gap that is 0.16 eV narrower.", "Occupations of the f shells' natural orbitals, out of 1 for each spin, with U = 1 eV on Np: Np, majority 1.00, 0.99, 0.31, 0.27, 0.18, 0.10, 0.09 and minority 0.19, 0.17 × 2, 0.08 × 2, 0.05, 0.00. These 5f orbitals are found without spin–orbit coupling, which would mix them, so the real states are combinations of them.", "The electrons with a U may settle in several states, and this is the lowest that a search found in this cell.", "Its band edges weren't searched for again with spin–orbit coupling, so its gap with that may be too wide."]}, "run_times": {"relaxation_and_ground_state": ["The learned potential PET-OMat, first guess at the structure, which DFT may not use (20 atoms): 10 s on 4 vCPUs (Intel Xeon).", "r²SCAN+U single point, 7 runs (20 atoms): from 28 s (36 k-points, light settings) to 2.9 min (36 k-points, spin-polarised) on 4 vCPUs (Intel Xeon), summing to 8.6 min.", "r²SCAN+U single point, 13 runs (spin-polarised): from 8 s (40 atoms, 12 k-points, light settings) to 2.9 min (40 atoms, 54 k-points) on 16 vCPUs, summing to 13 min.", "r²SCAN+U search for the lowest filling of the orbitals (20 atoms, 8 k-points, spin-polarised, light settings): 59 s on 4 vCPUs (Intel Xeon).", "r²SCAN+U search for the lowest filling of the orbitals (40 atoms, 9 k-points, spin-polarised, light settings): 10 s on 16 vCPUs (AMD EPYC).", "r²SCAN+U relaxation (20 atoms, 36 k-points, spin-polarised, 8 steps): 5.3 min on 16 vCPUs (Intel Xeon).", "r²SCAN+U single point with band energies, 3 runs (40 atoms, spin-polarised): from 92 s (12 k-points, bands at 13 k-points) to 3.7 min (54 k-points, bands at 55 k-points) on 16 vCPUs (Intel Xeon), summing to 7.9 min.", "r²SCAN+U+SOC single point with band energies (40 atoms, 12 k-points, bands at 13 k-points): 12 min on 16 vCPUs (Intel Xeon).", "Together these used 11 vCPU-hours."]}}